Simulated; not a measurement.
{"series": "Capture at the levels of B_i in cubic BN", "what_changes": "the charge", "about": "These values are gathered from the members' own records, and the series may have further members that aren't given here. A pair of members is compared in the methods that have both. The methods disagree on it if two put it in opposite orders, each by more than any stated margin, and it's otherwise too close to tell if one is within that margin. Signs are counted likewise. A percentage is null where the mean size is within the margin. Agreement between methods doesn't show that they're right.", "quantities": [{"quantity": "the level above the valence band, in eV", "methods_and_checks": ["DFT, in supercells of 120 to 224 sites, with the screened hybrid HSE06, r²SCAN with 1/ε∞ of exact exchange (DD-r²SCAN), the middle-range hybrid HISS and plain r²SCAN. Each has its own band edges and its own curves, along the line between the two charges' minima. A small v is a vacancy. HSE06's levels passed their lab check, missing 55 measured ones, mostly in Si, Ge and GaN, by 0.13 eV on average (10% of the gap), while HISS's and r²SCAN's failed it. HSE06's differences within a host missed by 0.14 eV, nearly their own mean size, its only three in oxides were about 0.4 eV too shallow, and no gate oxide or silicon nitride was checked."], "members": [{"member": "(+3/+2)", "note": "+2 is never the stable charge. Its own record has further notes.", "HSE06": 3.01, "DD-r²SCAN": 3.43, "HISS": 3.58, "r²SCAN": 2.33}, {"member": "(+2/+1)", "note": "+2 is never the stable charge. Its own record has further notes.", "HSE06": 1.19, "DD-r²SCAN": 1.61, "HISS": 1.46}, {"member": "(0/-1)", "HSE06": 4.47, "DD-r²SCAN": 4.91, "HISS": 4.88, "r²SCAN": 3.95}]}, {"quantity": "the mean of the two charges' relaxation energies, in eV", "methods_and_checks": ["DFT, in supercells of 120 to 224 sites, with the screened hybrid HSE06, r²SCAN with 1/ε∞ of exact exchange (DD-r²SCAN), the middle-range hybrid HISS and plain r²SCAN. Each has its own band edges and its own curves, along the line between the two charges' minima. A small v is a vacancy. These missed their lab check: 20 in HSE06, mostly in GaN, were too large by 0.17 eV on average (53% of their mean), as an offset and not a factor, though changes within a host were good to 28%."], "members": [{"member": "(+3/+2)", "note": "+2 is never the stable charge. Its own record has further notes. HSE06's, DD-r²SCAN's, HISS's and r²SCAN's rest on an extended curve.", "HSE06": 2.36, "DD-r²SCAN": 2.56, "HISS": 2.64, "r²SCAN": 2.33}, {"member": "(+2/+1)", "note": "+2 is never the stable charge. Its own record has further notes.", "HSE06": 1.94, "DD-r²SCAN": 2.07, "HISS": 2.18, "r²SCAN": 1.86}, {"member": "(0/-1)", "HSE06": 0.51, "DD-r²SCAN": 0.54, "HISS": 0.55, "r²SCAN": 0.49}], "agreement": {"margin": 0.03, "all methods": {"on_each_member's_sign": {"disagree": 0}, "on_each_pair's_order": {"disagree": 0}}, "DD-r²SCAN against HSE06": {"on_each_member's_sign": {"disagree": 0}, "on_each_pair's_order": {"disagree": 0}, "mean_absolute_difference_as_percent_of_the_mean_size": 7.5, "mean_absolute_difference_in_changes_between_members_as_percent_of_their_mean_size": 9.2}, "HISS against HSE06": {"on_each_member's_sign": {"disagree": 0}, "on_each_pair's_order": {"disagree": 0}, "mean_difference": 0.187, "mean_absolute_difference_as_percent_of_the_mean_size": 11.6, "mean_absolute_difference_in_changes_between_members_as_percent_of_their_mean_size": 13.0}, "r²SCAN against HSE06": {"on_each_member's_sign": {"disagree": 0}, "on_each_pair's_order": {"disagree": 0}, "mean_difference": -0.0433, "mean_absolute_difference_as_percent_of_the_mean_size": 2.7, "mean_absolute_difference_in_changes_between_members_as_percent_of_their_mean_size": 3.2}}}, {"quantity": "the classical barrier to capturing an electron, in eV, where the level is in the gap and the curves give one under 2.5", "methods_and_checks": ["DFT, in supercells of 120 to 224 sites, with the screened hybrid HSE06, r²SCAN with 1/ε∞ of exact exchange (DD-r²SCAN), the middle-range hybrid HISS and plain r²SCAN. Each has its own band edges and its own curves, along the line between the two charges' minima. A small v is a vacancy. These missed their lab check: half of 16 in HSE06 were 0.12 to 2.3 eV where the measured activation energy is under 0.09, so a high one doesn't show that the real capture is slow."], "members": [{"member": "(+3/+2)", "note": "+2 is never the stable charge. Its own record has further notes. HSE06's, DD-r²SCAN's, HISS's and r²SCAN's rest on an extended curve.", "HSE06": 0.01, "DD-r²SCAN": 0.04, "HISS": 0.0, "r²SCAN": 0.0}, {"member": "(+2/+1)", "note": "+2 is never the stable charge. Its own record has further notes. HSE06's is not found, as the level stops moving."}, {"member": "(0/-1)"}]}, {"quantity": "the classical barrier to capturing a hole, in eV, where the level is in the gap and the curves give one under 2.5", "methods_and_checks": ["DFT, in supercells of 120 to 224 sites, with the screened hybrid HSE06, r²SCAN with 1/ε∞ of exact exchange (DD-r²SCAN), the middle-range hybrid HISS and plain r²SCAN. Each has its own band edges and its own curves, along the line between the two charges' minima. A small v is a vacancy. These missed their lab check: half of 16 in HSE06 were 0.12 to 2.3 eV where the measured activation energy is under 0.09, so a high one doesn't show that the real capture is slow."], "members": [{"member": "(+3/+2)", "note": "+2 is never the stable charge. Its own record has further notes.", "r²SCAN": 0.02}, {"member": "(+2/+1)", "note": "+2 is never the stable charge. Its own record has further notes.", "HSE06": 0.0, "HISS": 0.03}, {"member": "(0/-1)", "note": "HSE06's is over 2.5."}]}]}